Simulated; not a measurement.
{"formula": "(NH4)2Mg(SO4)2·6H2O", "space_group": "P2_1/c", "property": "orbital make-up of the electronic states", "method": {"name": "r²SCAN+rVV10, with Löwdin's projections of the states", "program": "our DFT code", "known_error": "In our tests on 61 crystals, our DFT code and VASP agreed within 0.05 eV on a centre and 1 point on a share nine times in ten, but another choice of orbitals often changes a share by 10 to 60% of itself, and typically moves a centre by 0.1 eV, or by 0.3 for an early metal's d and 0.7 for a metal's p."}, "notes": ["Our DFT code projects the states on free atoms' orbitals, made orthogonal by Löwdin's method, and our own script averages over energy, so counts and shares are approximate.", "A shell's centre is the mean energy of the middle 80% of its filled states, over all its element's atoms, and its marks are the means around their 10% and 90% points. Its count includes its share of the bonds, so a formally empty shell has one too.", "What a shell has below the lowest energy that is counted, as in the 2s bands of N, O and F, is left out, so its count can be short.", "Energies are from the valence-band top, and states are counted down to −12 eV. A shell may have gaps between its marks, so its centre is a mean and needn't be a level. Weight in a distant band can pull a mark far out, and the centre too.", "The shares of the highest filled and the lowest empty state are means over any states that are degenerate with them. Those within 0.3 eV can differ, since a flatter band nearby can outweigh that state.", "The remaining notes are on the crystal's structure and ground state.", "In a crystal of molecules, the gap in r²SCAN+rVV10 was typically 35 to 45% narrower than by G₀W₀ in our tests."], "caution": "Some of these results are doubtful; see the notes after them.", "values": {"filled_shells": {"N 2p": {"electrons_per_atom": 4.2, "centre_eV": -6.47, "lower_mark_eV": -7.1, "upper_mark_eV": -4.2}, "H 1s": {"electrons_per_atom": 0.4, "centre_eV": -6.68, "lower_mark_eV": -7.7, "upper_mark_eV": -4.6}, "S 3p": {"electrons_per_atom": 1.2, "centre_eV": -5.55, "lower_mark_eV": -7.2, "upper_mark_eV": -3.6}, "O 2p": {"electrons_per_atom": 5.0, "centre_eV": -2.78, "lower_mark_eV": -6.8, "upper_mark_eV": -0.2}}, "shares_within_0.3_eV_of_the_valence_band_top_percent": {"O 2p": 98, "N 2p": 1, "the rest": 1}, "shares_within_0.3_eV_of_the_conduction_band_bottom_percent": {"H 1s": 48, "O 2p": 3, "the rest": 49}, "shares_of_the_highest_filled_state_percent": {"O 2p": 97, "N 2p": 2, "the rest": 1}, "shares_of_the_lowest_empty_state_percent": {"H 1s": 49, "O 2p": 2, "the rest": 50}}, "structure": {"cell": {"a": 5.956, "b": 12.657, "c": 9.328, "beta": 107.76}, "sites": [["N", "4e", 0.3891, 0.1382, 0.6386], ["H", "4e", 0.0304, 0.1815, 0.8618], ["H", "4e", 0.0359, 0.5971, 0.7663], ["H", "4e", 0.1055, 0.1296, 0.2444], ["H", "4e", 0.2437, 0.16, 0.5508], ["H", "4e", 0.3391, 0.0945, 0.2117], ["H", "4e", 0.3339, 0.6452, 0.538], ["H", "4e", 0.3519, 0.5629, 0.4179], ["H", "4e", 0.3545, 0.0679, 0.6838], ["H", "4e", 0.4342, 0.1955, 0.7206], ["H", "4e", 0.5295, 0.1252, 0.5982], ["Mg", "2a", 0, 0, 0], ["S", "4e", 0.2416, 0.6419, 0.0992], ["O", "4e", 0.047, 0.1066, 0.8409], ["O", "4e", 0.0138, 0.6815, 0.1134], ["O", "4e", 0.1701, 0.1067, 0.165], ["O", "4e", 0.2021, 0.5837, 0.9566], ["O", "4e", 0.3135, 0.5699, 0.5119], ["O", "4e", 0.3534, 0.5701, 0.2274], ["O", "4e", 0.4046, 0.7314, 0.1049]], "relaxed_in": "r²SCAN+rVV10", "starting_structure": "a measured one from the Crystallography Open Database"}, "ground_state": {"method": "r²SCAN+rVV10", "program": "our DFT code", "energy_above_hull_meV_per_atom": 0, "magnetic_order": "none"}, "notes_on_the_results": {"notes": ["The rest of the states lies in shells that aren't named, such as most elements' outer s, or in no orbital, as between the atoms. At the conduction-band bottom it is so large that the named shells are a poor description. Most metals' empty p shells aren't projected on, so their neighbours' counts and shares take in part of that weight.", "The remaining notes are on the crystal's structure and ground state.", "Its volume ends 5% smaller than in the measured structure from which it began. The calculation leaves out thermal and zero-point expansion."]}, "run_times": {"this_property": ["Our DFT code, r²SCAN+rVV10 single point with density of states (78 atoms, 45 k-points, 350-point k-mesh for the density of states): 1.9 min on 16 vCPUs (AMD EPYC)."]}}